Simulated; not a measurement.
{"formula": "RbMgGaF6", "space_group": "Imma", "property": "effective masses", "method": {"name": "r²SCAN without spin–orbit coupling or phonons, as the bare bands' conductivity masses, averaged over each edge's carriers at 300 K", "program": "The DFT code and BoltzTraP2 26.3.1", "known_error": "We have no test on bands as narrow as its holes', whose masses depend strongly on the functional, and whose real carriers often hop as small polarons, while in our tests the electrons' masses of 12 semiconductors were 8% off HSE06's."}, "notes": ["A carrier's mass is the harmonic mean over directions.", "The distance to the next band is the least at one k-point, among the states within 0.1 eV of the edge.", "Coordinates of k are in the reciprocal axes of the conventional cell.", "The remaining notes are on the crystal's structure and ground state.", "The gap of a halide in r²SCAN is typically 25 to 35% too narrow, by our tests."], "structure": {"cell": {"a": 7.149, "b": 7.233, "c": 10.163}, "sites": [["Rb", "4e", 0, 0.25, 0.6093], ["Mg", "4c", 0.25, 0.25, 0.25], ["Ga", "4a", 0, 0, 0], ["F", "4e", 0, 0.25, 0.3236], ["F", "4e", 0, 0.25, 0.9352], ["F", "16j", 0.1882, 0.0508, 0.1222]], "relaxed_in": "r²SCAN", "starting_structure": "a calculated one from the Alexandria database"}, "values": {"electron_mass_mₑ": 0.56, "electron_masses_by_direction_mₑ": {"along b": 0.54, "along c": 0.57, "along a": 0.57}, "electron_density_of_states_mass_mₑ": 0.55, "effective_density_of_conduction_states_at_300_K_per_cm3": 1e+19, "conduction_bottom_at": "Γ", "distance_to_the_next_conduction_band_eV": 3.07, "hole_mass_mₑ": 7.9, "hole_masses_by_direction_mₑ": {"along a": 3.6, "along c": 16, "along b": 25}, "hole_density_of_states_mass_mₑ": 12, "effective_density_of_valence_states_at_300_K_per_cm3": 1e+21, "valence_top_at": "near k = (0.58, 0, 0)", "distance_to_the_next_valence_band_eV": 0.0}, "ground_state": {"method": "r²SCAN", "program": "dft", "energy_above_hull_meV_per_atom": 0, "magnetic_order": "none"}, "run_times": {"this_property": ["r²SCAN single point with band energies (18 atoms, 48 k-points, bands at 38 k-points): 20 s on 4 vCPUs (Intel Xeon).", "r²SCAN single point with band energies, 4 runs (18 atoms, 48 k-points): from 16 s (bands at 265 k-points) to 30 s (bands at 320 k-points) on 16 vCPUs (Intel Xeon), summing to 1.8 min.", "BoltzTraP2, band interpolation and Boltzmann transport (18 atoms, 6 bands, 483 irreducible k-points): 6 s on 4 vCPUs (AMD EPYC).", "Together these used 30 vCPU-minutes."]}}